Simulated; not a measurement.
{"formula": "FePd2Se2", "space_group": "Ibam", "property": "dilute substitutional solute", "of": {"solute": "Hf"}, "method": {"name": "r²SCAN supercell, relaxed in a fixed cell and corrected for its strain", "program": "dft", "known_error": "In pure non-magnetic metals, plain r²SCAN missed 22 measured heats of solution by 0.13 eV on average and up to 0.5, 32 changes of volume by 0.6 Å³ and up to 3.8, with transition metals' the worst, and 18 bindings with a vacancy by 0.07 eV and up to 0.2, and all three heats at saturation were 0.3 to 0.7 eV too high; no compound was checked; no magnet was checked in this functional."}, "notes": ["One atom of Hf took the place of one of Pd or Se or Fe in an antiferromagnetic supercell of 60 atoms that repeats every 10.0 Å, and the atoms were relaxed in the fixed cell. Each of five unlike sites was calculated.", "The remaining notes are on the crystal's structure and ground state.", "r²SCAN can give a metal moments that are too large, or that the real one lacks, and can choose the wrong order."], "caution": "The crystal's structure or ground state is in some doubt; see the notes after the results.", "values": {"replaces": "Pd", "heat_of_solution_from_its_element_eV": -2.31, "chemical_potential_of_the_replaced_atom_for_that_heat_from_its_element_eV": -0.15, "heat_of_solution_at_saturation_eV": 1.09, "change_of_volume_Å3_per_solute_atom": 8.7}, "structure": {"cell": {"a": 6.147, "b": 10.888, "c": 4.985}, "sites": [["Fe", "4a", 0, 0, 0.25], ["Pd", "8j", 0.1249, 0.3907, 0], ["Se", "8j", 0.2185, 0.1453, 0]], "relaxed_in": "r²SCAN", "starting_structure": "a calculated one from the Materials Project"}, "ground_state": {"method": "r²SCAN", "program": "dft", "energy_above_hull_meV_per_atom": 90, "magnetic_order": "antiferromagnetic"}, "notes_on_the_results": {"notes": ["Its heat of solution on Pd is −2.31 eV, counted from hcp Hf (space group P6_3/mmc), so dissolving it gives off heat. By these energies the host lies above a mixture of other phases, and so can't grow in equilibrium. The conditions that those would set stand in for its growth, with a chemical potential, counted from the element at 0 K, of −0.15 eV for Pd. The heat would be −2.14 eV on Pd, −1.32 eV on Se, −1.27 eV on Fe and −1.07 eV on Se. At saturation the heat on Pd is 1.09 eV, with chemical potentials, counted from the elements at 0 K, of −3.40 eV for Hf and −0.15 eV for Pd, in equilibrium with solid FeSe from the Materials Project, solid Pd₁₇Se₁₅ from the Materials Project, solid Fe₂Pd₇ (structure by analogy) and solid HfSe₂ from the Materials Project. That heat depends on how stable solid Fe₂Pd₇ really is, for which only a predicted structure was used. The higher the heat at saturation, the less dissolves. The host lies 90 meV per atom above its competing phases of other formulas, and is taken as level with them for the chemical potentials, which is a convention: setting them by the host and some of those phases could move a heat by many times that much.", "With the Hf on Pd, relaxing moves the nearest atoms: 5 Se by between 0.07 Å inwards and 0.06 Å outwards; 3 Pd by 0.04 Å outwards; 2 Fe by 0.11 Å outwards. The Hf ends 0.21 Å off the site, and as nearest neighbours has 5 Se at 2.65 to 2.82 Å, 5 Pd at 2.72 to 3.15 Å and 2 Fe at 2.92 Å. By the cell's stress and the host's bulk modulus, each atom of Hf would swell the crystal by 8.7 Å³, or 52% of a mean atom's volume. For the fixed cell's strain, 0.02 eV has been taken off its energy there. The Hf itself has next to no moment. The cell has a net moment of 0.31 μB.", "On Pd the Hf would change the volume by +8.9 Å³, has next to no moment, and has 5 Se at 2.63 to 2.87 Å, 5 Pd at 2.69 to 3.15 Å and 2 Fe at 2.89 Å. On Se it would change the volume by +4.3 Å³, has a moment of 0.13 μB, and has 5 Pd at 2.60 to 2.88 Å, 2 Fe at 2.68 Å and 2 Se at 3.02 Å. On Fe it would change the volume by +14.0 Å³, has next to no moment, and has 2 Fe at 2.55 to 2.62 Å, 4 Se at 2.58 Å and 4 Pd at 2.91 Å. On Se it would change the volume by +3.6 Å³, has next to no moment, and has 5 Pd at 2.62 to 2.85 Å, 2 Fe at 2.68 Å and 1 Se at 3.13 Å.", "No site between the atoms was calculated. Each cell was relaxed again after the Hf had been pushed 0.3 Å off its place, so that no symmetry could hold it. That gained no more than 0.02 eV. A lower form may still have been missed. Zero-point motion and the entropy of vibrations are left out.", "The remaining notes are on the crystal's structure and ground state.", "In its magnetic order, a distortion strains the crystal by up to 0.5% and shifts atoms by up to 0.06 Å, which is averaged out in the structure that is given."]}, "run_times": {"this_property": ["Choice of a supercell: 2 s on 16 vCPUs (Intel Xeon).", "r²SCAN single point, 8 runs (spin-polarised): from 2.8 min (20 atoms, 450 k-points) to 27 min (60 atoms, 150 k-points) on 16 vCPUs, summing to 1.9 h.", "r²SCAN relaxation in a fixed cell, 15 runs (60 atoms, 18 k-points, spin-polarised): from 2.0 min (5 steps) to 7.4 min (6 steps) on 16 vCPUs, summing to 69 min.", "Together these used 48 vCPU-hours.", "Its runs, timed or not, include those on the perfect crystal, but not any shared ones behind its elements' energies and its competing phases."]}}